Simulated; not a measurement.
{"material": "amorphous SiO₂/largely crystalline HfO₂ with an oxide layer of Sn, at 3.6×10¹⁴ cations/cm²", "family": "thinner and thicker dipole layers between amorphous silica and largely crystalline hafnia", "design": {"dopant": "Sn", "codopant": null, "share": 50, "cations": 4}, "added_cations_1e14_per_cm2": {"Sn": 3.63}, "method": "Learned potentials made this structure. NEP89 quenched the two films, and PET-MAD relaxed them, and then, with every mass set to 25 u, melted the middle of the stack at 5000 K, held it at 3200 K for 4.5 ps, cooled it to 1400 K in 9 ps and then to 100 K, and relaxed it. r²SCAN at 500 eV (PAW, Γ point, dipole correction) then relaxed it for up to 12 steps, towards 0.12 eV/Å. Atoms tagged 0 stayed where the potentials put them, and those tagged 2 moved as one body. The undoped stacks' and crystalline oxides' values were calculated beforehand in the DFT code, with the same PAW files. A threshold shift is the vacuum step of a blank, which is the same stack with a layer of HfO₂, less this stack's. The blank's layer has as many cations as this one. What HSE06 adds to the blank is taken from a blank with eight. No cell was tested for whether bonds still join the silica to the hafnia.", "check_against_measurements": "At this dose the method failed its check. With La, Al and Y, mean shifts from the blank were 0.165 V off, where predicting no shift gives 0.166, though the three came out in the measured order. From the stack with no layer, which wasn't the check's zero, they were 0.05 V off. The measured values were interpolated or scaled from other doses, and the other elements and quantities are unchecked at this one. No measured shift was compared for Sn.", "limits": "There is no silicon channel, gate metal or fixed charge, and the layer was put at the interface by hand. The potentials have no explicit long-range electrostatics. PET-MAD's energies favour large dipoles more than r²SCAN's do, so it probably exaggerates differences between layers. The slab's free faces can set its gap. The melt's height is fixed by an assumed volume for each oxide, which the added thickness mostly repeats.", "note": "This is one small glass. Its step scatters from glass to glass by 0.6 to 1.2 V, depending on the layer, so only the mean of many is a prediction. A state's shares are as the DFT code divides it among the atoms, and another division would give other shares.", "zero_of_the_shifts": "The blank only adds HfO₂ to HfO₂, which should shift nothing, yet its vacuum step lies 0.21 ± 0.05 V from that of the stack with no layer, for an unknown cause. So the zero of these shifts is unsure by about that much, and those from the blank were mostly more negative than the measured ones. This layer's mean shift is negative from the blank and positive from the stack with no layer, so the calculation doesn't show which way it moves a threshold.", "threshold_shift_of_all_cells_V": {"mean": -0.082, "standard_error": 0.066, "cells": 118, "mean_from_the_stack_with_no_layer": 0.111}, "r2SCAN": {"vacuum_step_hafnia_less_silica_eV": -1.477, "slab_gap_eV": 3.657, "highest_filled_state_shares": {"Si": 0.02, "O": 0.95, "Hf": 0.02, "Sn": 0.01}, "lowest_empty_state_shares": {"Si": 0.02, "O": 0.59, "Hf": 0.1, "Sn": 0.3}, "threshold_shift_V": -0.235, "largest_force_left_eV_per_angstrom": 0.093, "dopants": {"Sn": {"effective_coordination_number": 4.82, "oxygen_bond_angstrom": 2.026, "share_of_its_oxygens_on_Si": 0.12, "share_of_its_oxygens_on_Hf": 0.82}}, "Si_O_Si_bridges": 44, "oxygens_on_one_Si": 8, "O_O_bonds": 0}, "structure_from_the_learned_potentials": {"cell_angstrom": [10.5, 10.5, 28.0], "elements": "Si O Si O O O O Si Si Si O Si Si O O O O O Si O O O Si Si O O Si O O Si Si O Si O O O O O Si O O Si O O O O O Si Si O O O O Si Si O O O O O O Si Si O O O O Si O Si O O O Hf Hf O Hf Hf O Hf Hf O O O O O O O O O Hf Hf Hf O O O O O O O Hf Hf Hf Hf O O O O Hf O O O Hf O O Hf O O O O O Hf O O O O O Hf O O O O Hf O Hf Hf Hf Hf O O O O O Hf Sn O O Sn Sn O O O O O O Sn", "tags": "111110010000110110011101010101100001001110000101001011000001110010111011222111211211211111222111121211121212111112122212112122121112111112111221111111111111", "positions_angstrom": [[6.356, 6.889, 9.576], [0.454, 10.097, 12.059], [1.984, 4.246, 10.66], [5.65, 4.017, 12.559], [7.358, 0.306, 9.929], [4.228, 0.771, 5.964], [3.615, 0.023, 8.318], [10.446, 6.404, 10.124], [8.544, 1.323, 6.08], [1.654, 8.799, 6.584], [7.317, 7.693, 6.061], [6.32, 3.353, 6.116], [7.918, 4.87, 10.612], [7.661, 3.722, 9.49], [10.498, 6.438, 8.505], [6.563, 5.747, 10.738], [8.906, 6.08, 10.359], [3.289, 8.769, 6.415], [4.272, 9.977, 6.933], [6.738, 8.347, 10.027], [9.98, 1.974, 11.467], [9.988, 7.992, 13.45], [1.027, 1.058, 5.795], [6.137, 3.216, 9.129], [3.034, 5.487, 7.981], [5.66, 2.379, 10.464], [7.544, 6.204, 6.703], [0.244, 7.814, 10.839], [8.376, 9.32, 7.944], [5.884, 2.493, 12.079], [10.447, 2.945, 15.155], [3.107, 3.1, 7.09], [0.102, 6.146, 6.925], [7.594, 2.522, 5.531], [7.888, 10.376, 5.664], [8.42, 4.145, 11.973], [9.104, 5.886, 6.396], [1.35, 9.315, 8.126], [8.858, 2.642, 12.453], [9.9, 0.073, 9.67], [0.721, 5.231, 10.92], [2.081, 4.222, 7.625], [1.308, 1.248, 7.4], [0.946, 4.78, 6.618], [2.177, 1.953, 5.017], [2.318, 3.216, 11.854], [8.712, 1.345, 7.724], [7.147, 9.556, 10.988], [7.343, 9.203, 6.664], [6.665, 4.953, 6.123], [7.386, 1.877, 12.506], [1.139, 9.95, 5.537], [4.894, 1.669, 13.082], [4.031, 5.561, 9.221], [8.544, 0.18, 8.848], [5.803, 9.532, 7.056], [6.145, 2.661, 7.594], [0.892, 7.412, 6.275], [7.179, 6.339, 8.282], [5.466, 9.75, 17.48], [1.658, 3.678, 9.135], [0.3, 0.683, 10.85], [2.012, 0.276, 8.512], [4.918, 3.121, 5.279], [3.255, 5.275, 10.596], [10.025, 1.533, 5.435], [1.714, 0.828, 10.03], [10.063, 8.706, 12.018], [5.114, 4.419, 8.969], [3.613, 2.255, 5.79], [4.778, 6.978, 9.234], [8.562, 9.164, 11.64], [2.019, 9.643, 21.134], [9.025, 7.972, 22.265], [0.286, 5.535, 20.656], [0.237, 9.402, 15.658], [9.034, 2.547, 19.98], [0.728, 4.92, 17.412], [9.035, 4.546, 21.162], [2.046, 9.637, 14.914], [5.489, 7.975, 18.588], [7.276, 6.727, 22.392], [5.372, 1.783, 17.985], [7.171, 1.064, 19.825], [5.524, 1.58, 21.839], [7.282, 8.932, 18.987], [2.641, 9.361, 16.827], [6.925, 4.22, 15.253], [1.992, 6.517, 16.788], [7.406, 6.293, 18.702], [3.766, 0.244, 21.672], [7.268, 0.244, 21.683], [5.523, 7.98, 22.258], [3.667, 8.926, 19.063], [3.777, 3.593, 19.702], [1.358, 3.497, 14.584], [0.285, 6.401, 18.751], [3.778, 9.166, 22.975], [5.61, 4.49, 17.399], [9.026, 1.576, 21.855], [2.947, 2.676, 13.72], [3.822, 5.327, 16.787], [3.72, 0.195, 18.015], [3.786, 5.539, 20.655], [5.607, 7.015, 16.84], [2.025, 1.58, 21.837], [7.547, 6.632, 14.789], [2.014, 7.073, 20.458], [6.085, 0.052, 13.99], [3.754, 1.099, 19.853], [9.907, 4.097, 16.209], [4.055, 3.312, 15.375], [2.01, 2.526, 19.93], [5.536, 4.552, 21.152], [8.982, 6.989, 16.789], [0.265, 0.242, 21.682], [5.516, 7.072, 20.452], [3.776, 6.725, 22.395], [2.433, 4.043, 17.456], [0.271, 9.162, 22.983], [8.963, 1.516, 18.136], [7.203, 0.281, 17.863], [7.265, 9.165, 22.983], [2.339, 8.073, 13.758], [2.035, 4.55, 21.153], [0.276, 6.721, 22.401], [7.299, 3.605, 19.598], [7.291, 5.536, 20.654], [8.727, 9.631, 17.1], [7.645, 9.516, 14.483], [9.387, 2.771, 13.94], [5.525, 9.645, 21.123], [7.191, 5.821, 16.676], [0.256, 1.307, 19.973], [9.003, 8.338, 15.135], [9.018, 7.953, 18.556], [5.536, 2.672, 20.048], [2.022, 7.975, 22.263], [6.664, 1.153, 15.76], [0.114, 1.519, 15.845], [0.277, 3.786, 19.247], [9.029, 7.069, 20.457], [9.019, 9.639, 21.137], [2.04, 7.813, 18.397], [0.036, 0.334, 17.417], [3.786, 6.33, 18.661], [2.414, 0.888, 14.15], [6.258, 5.462, 13.73], [5.761, 2.84, 16.234], [0.347, 9.042, 18.531], [4.544, 9.461, 14.615], [4.392, 5.882, 14.811], [6.075, 9.918, 12.1], [5.613, 7.044, 12.691], [1.898, 1.184, 18.058], [4.208, 7.65, 13.853]]}, "structure_after_r2SCAN": {"cell_angstrom": [10.5, 10.5, 28.0], "elements": "Si O Si O O O O Si Si Si O Si Si O O O O O Si O O O Si Si O O Si O O Si Si O Si O O O O O Si O O Si O O O O O Si Si O O O O Si Si O O O O O O Si Si O O O O Si O Si O O O Hf Hf O Hf Hf O Hf Hf O O O O O O O O O Hf Hf Hf O O O O O O O Hf Hf Hf Hf O O O O Hf O O O Hf O O Hf O O O O O Hf O O O O O Hf O O O O Hf O Hf Hf Hf Hf O O O O O Hf Sn O O Sn Sn O O O O O O Sn", "tags": "111110010000110110011101010101100001001110000101001011000001110010111011222111211211211111222111121211121212111112122212112122121112111112111221111111111111", "positions_angstrom": [[6.358, 6.9, 9.574], [0.378, 10.105, 12.077], [1.941, 4.286, 10.613], [5.49, 4.0, 12.346], [7.304, 0.352, 9.855], [4.228, 0.771, 5.964], [3.615, 0.023, 8.318], [10.41, 6.432, 10.109], [8.544, 1.323, 6.08], [1.654, 8.799, 6.584], [7.317, 7.693, 6.061], [6.32, 3.353, 6.116], [7.89, 4.847, 10.649], [7.573, 3.66, 9.591], [10.498, 6.438, 8.505], [6.576, 5.797, 10.788], [8.897, 6.01, 10.317], [3.289, 8.769, 6.415], [4.272, 9.977, 6.933], [6.76, 8.358, 9.993], [9.905, 1.978, 11.4], [9.769, 7.952, 13.341], [1.027, 1.058, 5.795], [6.068, 3.188, 9.123], [3.034, 5.487, 7.981], [5.454, 2.297, 10.35], [7.544, 6.204, 6.703], [0.104, 7.881, 10.774], [8.376, 9.32, 7.944], [5.72, 2.452, 11.954], [10.258, 2.914, 15.006], [3.107, 3.1, 7.09], [0.102, 6.146, 6.925], [7.594, 2.522, 5.531], [7.888, 10.376, 5.664], [8.409, 4.15, 12.015], [9.104, 5.886, 6.396], [1.35, 9.315, 8.126], [8.726, 2.584, 12.366], [9.884, 0.035, 9.678], [0.744, 5.324, 10.929], [2.081, 4.222, 7.625], [1.308, 1.248, 7.4], [0.946, 4.78, 6.618], [2.177, 1.953, 5.017], [2.217, 3.198, 11.752], [8.712, 1.345, 7.724], [7.045, 9.626, 10.922], [7.343, 9.203, 6.664], [6.665, 4.953, 6.123], [7.241, 1.887, 12.299], [1.139, 9.95, 5.537], [4.737, 1.688, 13.012], [4.033, 5.577, 9.216], [8.544, 0.18, 8.848], [5.803, 9.532, 7.056], [6.145, 2.661, 7.594], [0.892, 7.412, 6.275], [7.179, 6.339, 8.282], [5.195, 9.705, 17.234], [1.596, 3.702, 9.111], [0.268, 0.689, 10.844], [2.012, 0.276, 8.512], [4.918, 3.121, 5.279], [3.25, 5.26, 10.578], [10.025, 1.533, 5.435], [1.691, 0.812, 10.035], [9.925, 8.746, 11.963], [5.142, 4.466, 8.958], [3.613, 2.255, 5.79], [4.775, 6.995, 9.247], [8.448, 9.314, 11.646], [1.741, 9.613, 20.89], [8.747, 7.942, 22.02], [0.008, 5.505, 20.412], [-0.08, 9.487, 15.443], [8.749, 2.53, 19.75], [0.435, 4.894, 17.185], [8.757, 4.516, 20.917], [1.724, 9.651, 14.687], [5.22, 7.918, 18.329], [6.998, 6.697, 22.148], [5.138, 1.762, 17.768], [6.91, 1.039, 19.592], [5.245, 1.549, 21.594], [6.99, 8.904, 18.764], [2.329, 9.342, 16.599], [6.64, 4.215, 15.012], [1.731, 6.459, 16.548], [7.118, 6.28, 18.456], [3.488, 0.214, 21.427], [6.989, 0.213, 21.439], [5.245, 7.95, 22.014], [3.394, 8.882, 18.827], [3.497, 3.559, 19.469], [1.114, 3.542, 14.371], [0.011, 6.379, 18.513], [3.5, 9.136, 22.73], [5.367, 4.475, 17.196], [8.748, 1.546, 21.61], [2.749, 2.687, 13.62], [3.533, 5.226, 16.563], [3.463, 0.138, 17.788], [3.508, 5.508, 20.41], [5.354, 6.999, 16.56], [1.747, 1.55, 21.592], [7.304, 6.606, 14.539], [1.736, 7.043, 20.213], [5.737, -0.039, 13.872], [3.528, 1.069, 19.616], [9.618, 4.09, 15.97], [3.792, 3.295, 15.286], [1.746, 2.477, 19.667], [5.258, 4.522, 20.907], [8.716, 6.965, 16.568], [-0.013, 0.212, 21.437], [5.238, 7.042, 20.208], [3.497, 6.695, 22.151], [2.123, 3.995, 17.271], [-0.007, 9.132, 22.739], [8.658, 1.536, 17.865], [6.925, 0.25, 17.65], [6.987, 9.134, 22.739], [1.954, 8.027, 13.584], [1.757, 4.52, 20.909], [-0.002, 6.691, 22.157], [7.022, 3.582, 19.361], [7.013, 5.506, 20.41], [8.47, 9.608, 16.925], [7.306, 9.447, 14.354], [9.178, 2.497, 13.883], [5.246, 9.614, 20.878], [6.921, 5.799, 16.424], [-0.058, 1.233, 19.702], [8.727, 8.34, 14.971], [8.737, 7.932, 18.338], [5.257, 2.64, 19.818], [1.744, 7.945, 22.019], [6.38, 1.11, 15.565], [0.131, 1.595, 15.814], [-0.013, 3.748, 19.012], [8.75, 7.038, 20.212], [8.741, 9.609, 20.893], [1.77, 7.78, 18.146], [-0.225, 0.343, 17.278], [3.526, 6.291, 18.413], [2.229, 0.897, 13.986], [6.0, 5.499, 13.474], [5.553, 2.829, 16.034], [0.084, 9.011, 18.314], [4.179, 9.371, 14.407], [4.078, 5.792, 14.57], [5.892, 9.973, 11.953], [5.252, 7.074, 12.499], [1.661, 1.143, 17.929], [3.802, 7.557, 13.652]]}, "run_times": ["melt and quench of 2 cells with the learned potential PET-MAD, 64 runs (156 atoms): 2,024 to 5,084 s each on 4 vCPUs (AMD EPYC, Intel Xeon).", "r²SCAN relaxation, 128 runs (156 atoms): 91 to 918 s each on 16 vCPUs (AMD EPYC, Intel Xeon).", "HSE06 single point, 4 runs (156 atoms): 401 to 711 s each on 16 vCPUs (AMD EPYC, Intel Xeon)."]}